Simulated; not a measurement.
{"subject": "A step of wet etching: the Si–P bond of SiF₃–PH₂, attacked in water by HF, with 3 further water molecules", "context": "The cluster is a free molecule that stands for one site of phosphorus-doped silicon, with no lattice to hold it. The etchant is met in dilute HF. Clusters and etchants are crossed systematically, so this needn't be a workable etch, and one step's rate isn't a film's etch rate.", "cluster_smiles": "F[Si:1](F)(F)[PH2:2]", "etchant_smiles": "[FH:3]", "numbered_atoms": "1 is the centre, 2 leaves it, and 3 or an atom like it attacks. Protons on N, O, S and halogens are free to move, so the names are of the starting forms.", "total_charge": 0, "method": {"search": "A learned potential (OrbMol-v2), with a correction for the solvent that we fitted to DFT, searched at random for the complexes, intermediates and saddles, with protons passing directly or by way of the other molecules. It kept only paths on which the named etchant breaks the named bond, though a water may bind the centre too, and which leave the cluster's other bonds whole. So an attack by another of the molecules, on another bond or on a capping group may be faster. Most of that search ran on a quicker network that we taught to copy the potential, which then refined the lowest. All structures are closed shells, so no path by way of radicals, or of the solid's own electrons and holes, was searched.", "structures_and_vibrations": "B3LYP-D4 in PySCF, in a C-PCM continuum of water with SMD's radii (but at least 2 Å for metals), then converged the lowest candidates, followed each saddle downhill to both its ends by relaxations in short steps, and gave the vibrations, by differences of its forces. Its basis is def2-SVP on H to F, and def2-TZVP on heavier atoms without the main groups' f functions, with diffuse functions on N, chalcogens and halogens. Every structure, vibration and energy here is from DFT or beyond. ", "energies": "Final energies are single points by PySCF, in the def2-TZVPD basis with density fitting, in SMD's continuum of water at 25 °C, with SMD18's radii for Br and I and at least 2 Å for each metal. Elements past Kr have def2's scalar-relativistic core potentials, and there is no other relativity, no spin–orbit coupling and no counterpoise correction. The second continuum is C-PCM, with 1.2 times the van der Waals radii (1.32 Å for H, and at least 2.4 Å for metals) and no surface tensions. The values in a vacuum are on the same structures. There most ions with two or more negative charges don't bind their last electrons, which only the basis holds in. CCSD(T) is a composite estimate of its basis limit in a vacuum, with ωB97M-V's solvation energy added: Hartree–Fock in quadruple zeta, MP2's correlation extrapolated from triple and quadruple zeta (both by PySCF), and Psi4's DLPNO-CCSD(T) less its local MP2 in triple zeta, with its normal cut-offs, but for a tight one on pairs and looser ones on triples. The bases are jun-cc-pV(n+d)Z for H, B to F and Al to Cl, cc-pwCVnZ for the d block, and aug-cc-pwCVnZ less its highest diffuse shell for the heavier p block, with core potentials from Cu on. The d block's outer cores and the heavier p block's d shells are correlated, and other cores are frozen. On 14 small reactions of ours, the local approximation was 0.014 eV (0.6% of their mean size) from canonical CCSD(T) on average, and at most 0.04 eV (3%), and bound every complex a little too weakly.", "charges_and_bond_orders": "Charges, Wiberg's bond orders (both in intrinsic atomic orbitals) and frontier levels are ωB97M-V's in SMD. Atoms are numbered by their lines in that point's own structure, and angles are in degrees.", "free_energies": "A free energy adds to each method's energy the zero-point and thermal terms of a rigid rotor and harmonic oscillator, with Grimme's free-rotor entropy for soft modes, at 1 mol/L. Each state is the lowest arrangement that was found for it, with no symmetry number or entropy of conformers, so values are for one bond. Changes of conformer and of hydrogen bonds, the moves of protons away from an intermediate's centre or within the reactants' and products' complexes, and a metal's uptake of water are all taken to be fast.", "barriers_and_rates": "The barrier is the largest rise in free energy along the path, from the separate reactants, their complex, or any intermediate that is reached before that rise's top. B3LYP-D4, with estimated thermal terms, judges which minima off the path are so reached. But where such a minimum seemed deep enough to raise the barrier, and its way in lay within about 30 kJ/mol of that top, ωB97M-V at 25 °C settles it for all methods. Every method's barrier is along the path that is lowest by ωB97M-V, which needn't be its own lowest. Rates are Eyring's, with no tunnelling or recrossing. The continuum is that of pure water at 25 °C at every temperature, which is a rough stand-in for a hot or concentrated bath, and its own entropy is counted in the energy. Bringing molecules together costs a gas's entropy here, so a barrier from the separate reactants probably grows too fast with temperature, by roughly 15 kJ/mol in 100 K, and these rates give no reliable activation energy."}, "known_errors": "These calculations missed their check against measurements, in every method. On 31 measured rates of molecules in water, ωB97M-V's barriers are 13 kJ/mol (17%) off on average, which is over a hundredfold in rate. It orders 49 of 53 clearly different pairs of molecules' rates rightly, but its differences are about as far off as the measured ones are large. Against 19 etch rates of Si, Ge and their compounds, each taken as one site's barrier, it's 27 kJ/mol (30%) off, and orders only 16 of 21 clear pairs rightly, so it doesn't predict selectivities. Its 22 activation energies are 30 kJ/mol (51%) too low on average. No molecule tested an oxidation, fluoride's attack on Si, or any bond of Si or Ge but Si–O, and nothing tested HfO₂, ZrO₂, a low-k film or any III–V compound but AlN. In our own tests, three new searches in place of the one, with an earlier and less thorough way of following them up, moved 102 barriers by 4 kJ/mol (6%) on average, 13 of them by over 10, and by at most 26. Converging and vibrating the structures again in a triple-zeta basis on every atom moved 21 smaller cases' barriers by 1.2 kJ/mol (1.4%) on average, and by at most 4. The forces leave out the grid's response. Adding it, on a finer grid, moved 34 structures' free energies by 0.3 kJ/mol on average (0.4% of a typical barrier), and by at most 3.", "separate_reactants": {"about": "The zero of every level is the cluster alone at 1 mol/L, and the etchant together with its waters at 1 mol/L, each in the continuum.", "cluster": {"centre": "Si2", "centre's_charge": 1.8, "centre's_neighbours": [{"atoms": "Si2–P5", "group": "PH₂, which leaves", "length_ang": 2.216, "bond_order": 1.0, "charge": -0.12}, {"atoms": "Si2–F1", "group": "F", "length_ang": 1.6, "bond_order": 0.64, "charge": -0.58, "hydrogen_bonds_accepted": 0, "angle_from_the_leaving_atom": 112}, {"atoms": "Si2–F3", "group": "F", "length_ang": 1.6, "bond_order": 0.64, "charge": -0.58, "hydrogen_bonds_accepted": 0, "angle_from_the_leaving_atom": 112}, {"atoms": "Si2–F4", "group": "F", "length_ang": 1.6, "bond_order": 0.64, "charge": -0.57, "hydrogen_bonds_accepted": 0, "angle_from_the_leaving_atom": 117}], "highest_filled_eV": -10.393, "lowest_empty_eV": 0.797}, "etchant_with_its_waters": {"molecules": "HF + 3 H₂O", "highest_filled_eV": -11.694}}, "mechanism": "associative: the centre takes a new group, and the bond breaks afterwards", "lowest_path_found": [{"point": "the reactants' complex", "molecules": "SiH₂PF₃ + HF + 3 H₂O", "free_energy_at_25_C_kJ_per_mol": {"ωB97M-V": 34.3, "PBE0-D3(BJ)": 37.2, "r²SCAN-D4": 33.3, "LC-ωPBE-D3(BJ)": 36.6, "CCSD(T)": 39.0, "ωB97M-V in C-PCM": 36.9}, "energy_without_thermal_terms_by_ωB97M-V_kJ_per_mol": -18.8, "centre": "Si2", "centre's_charge": 1.76, "centre's_neighbours": [{"atoms": "Si2–P5", "group": "PH₂, which leaves", "length_ang": 2.225, "bond_order": 0.99, "charge": -0.13}, {"atoms": "Si2–F1", "group": "F", "length_ang": 1.622, "bond_order": 0.61, "charge": -0.59, "hydrogen_bonds_accepted": 0, "angle_from_the_leaving_atom": 106}, {"atoms": "Si2–F3", "group": "F", "length_ang": 1.605, "bond_order": 0.63, "charge": -0.58, "hydrogen_bonds_accepted": 0, "angle_from_the_leaving_atom": 117}, {"atoms": "Si2–F4", "group": "F", "length_ang": 1.604, "bond_order": 0.63, "charge": -0.58, "hydrogen_bonds_accepted": 0, "angle_from_the_leaving_atom": 121}]}, {"point": "saddle 1", "what": "Between the two ends of its descents, Si2–F6 forms, H12 moves from F6 to O7 and H14 moves from O7 to O9.", "unstable_mode_per_cm": "116i", "that_mode_mostly_changes": ["Si2–F6", "F6–H12", "O7–H12", "O9–H14"], "free_energy_at_25_C_kJ_per_mol": {"ωB97M-V": 35.5, "PBE0-D3(BJ)": 38.0, "r²SCAN-D4": 29.0, "LC-ωPBE-D3(BJ)": 37.7, "CCSD(T)": 43.6, "ωB97M-V in C-PCM": 42.6}, "energy_without_thermal_terms_by_ωB97M-V_kJ_per_mol": -14.8, "centre": "Si2", "centre's_charge": 1.76, "centre's_neighbours": [{"atoms": "Si2–P5", "group": "PH₂, which leaves", "length_ang": 2.224, "bond_order": 0.99, "charge": -0.13}, {"atoms": "Si2–F1", "group": "F", "length_ang": 1.603, "bond_order": 0.64, "charge": -0.58, "hydrogen_bonds_accepted": 0, "angle_from_the_leaving_atom": 117}, {"atoms": "Si2–F3", "group": "F", "length_ang": 1.603, "bond_order": 0.64, "charge": -0.57, "hydrogen_bonds_accepted": 0, "angle_from_the_leaving_atom": 121}, {"atoms": "Si2–F4", "group": "F", "length_ang": 1.62, "bond_order": 0.61, "charge": -0.59, "hydrogen_bonds_accepted": 0, "angle_from_the_leaving_atom": 106}, {"atoms": "Si2–F6", "group": "F", "length_ang": 2.482, "bond_order": 0.12, "charge": -0.59, "hydrogen_bonds_accepted": 2, "angle_from_the_leaving_atom": 77}], "other_changing_bonds": [{"atoms": "F6–H12", "length_ang": 1.165, "bond_order": 0.39}, {"atoms": "O7–H12", "length_ang": 1.184, "bond_order": 0.44}, {"atoms": "O9–H14", "length_ang": 1.583, "bond_order": 0.17}]}, {"point": "intermediate 1", "what": "an adduct", "molecules": "SiH₂PF₄⁻ + H₃O⁺ + 2 H₂O", "free_energy_at_25_C_kJ_per_mol": {"ωB97M-V": 6.8, "PBE0-D3(BJ)": 6.4, "r²SCAN-D4": 1.1, "LC-ωPBE-D3(BJ)": 5.1, "CCSD(T)": 13.0, "ωB97M-V in C-PCM": 20.2}, "energy_without_thermal_terms_by_ωB97M-V_kJ_per_mol": -54.8, "centre": "Si2", "centre's_charge": 1.78, "centre's_neighbours": [{"atoms": "Si2–P5", "group": "PH₂, which leaves", "length_ang": 2.259, "bond_order": 0.9, "charge": -0.21}, {"atoms": "Si2–F1", "group": "F", "length_ang": 1.635, "bond_order": 0.6, "charge": -0.6, "hydrogen_bonds_accepted": 0, "angle_from_the_leaving_atom": 127}, {"atoms": "Si2–F3", "group": "F", "length_ang": 1.748, "bond_order": 0.45, "charge": -0.61, "hydrogen_bonds_accepted": 1, "angle_from_the_leaving_atom": 88}, {"atoms": "Si2–F4", "group": "F", "length_ang": 1.65, "bond_order": 0.57, "charge": -0.59, "hydrogen_bonds_accepted": 1, "angle_from_the_leaving_atom": 121}, {"atoms": "Si2–F6", "group": "F", "length_ang": 1.688, "bond_order": 0.52, "charge": -0.65, "hydrogen_bonds_accepted": 0, "angle_from_the_leaving_atom": 93}]}, {"point": "saddle 2", "what": "Between the two ends of its descents, H13 moves from O7 to P5 and H15 moves from O8 to O7.", "unstable_mode_per_cm": "1026i", "that_mode_mostly_changes": ["O7–H13", "P5–H13"], "free_energy_at_25_C_kJ_per_mol": {"ωB97M-V": 38.3, "PBE0-D3(BJ)": 28.7, "r²SCAN-D4": 20.0, "LC-ωPBE-D3(BJ)": 25.7, "CCSD(T)": 42.7, "ωB97M-V in C-PCM": 42.6}, "energy_without_thermal_terms_by_ωB97M-V_kJ_per_mol": -9.3, "centre": "Si2", "centre's_charge": 1.85, "centre's_neighbours": [{"atoms": "Si2–P5", "group": "PH₃, which leaves", "length_ang": 2.283, "bond_order": 0.78, "charge": 0.07}, {"atoms": "Si2–F1", "group": "F", "length_ang": 1.629, "bond_order": 0.61, "charge": -0.6, "hydrogen_bonds_accepted": 0, "angle_from_the_leaving_atom": 120}, {"atoms": "Si2–F3", "group": "F", "length_ang": 1.627, "bond_order": 0.61, "charge": -0.59, "hydrogen_bonds_accepted": 0, "angle_from_the_leaving_atom": 125}, {"atoms": "Si2–F4", "group": "F", "length_ang": 1.679, "bond_order": 0.53, "charge": -0.64, "hydrogen_bonds_accepted": 0, "angle_from_the_leaving_atom": 89}, {"atoms": "Si2–F6", "group": "F", "length_ang": 1.705, "bond_order": 0.49, "charge": -0.62, "hydrogen_bonds_accepted": 1, "angle_from_the_leaving_atom": 87}], "other_changing_bonds": [{"atoms": "P5–H13", "length_ang": 1.63, "bond_order": 0.61}, {"atoms": "O7–H13", "length_ang": 1.324, "bond_order": 0.32}]}, {"point": "intermediate 2", "what": "an adduct", "molecules": "SiH₃PF₄ + 3 H₂O", "free_energy_at_25_C_kJ_per_mol": {"ωB97M-V": -20.7, "PBE0-D3(BJ)": -13.3, "r²SCAN-D4": -22.5, "LC-ωPBE-D3(BJ)": -25.8, "CCSD(T)": -22.4, "ωB97M-V in C-PCM": -14.6}, "energy_without_thermal_terms_by_ωB97M-V_kJ_per_mol": -62.7, "centre": "Si2", "centre's_charge": 1.96, "centre's_neighbours": [{"atoms": "Si2–P5", "group": "PH₃, which leaves", "length_ang": 2.442, "bond_order": 0.57, "charge": 0.28}, {"atoms": "Si2–F1", "group": "F", "length_ang": 1.616, "bond_order": 0.61, "charge": -0.58, "hydrogen_bonds_accepted": 0, "angle_from_the_leaving_atom": 86}, {"atoms": "Si2–F3", "group": "F", "length_ang": 1.613, "bond_order": 0.62, "charge": -0.58, "hydrogen_bonds_accepted": 0, "angle_from_the_leaving_atom": 87}, {"atoms": "Si2–F4", "group": "F", "length_ang": 1.618, "bond_order": 0.61, "charge": -0.58, "hydrogen_bonds_accepted": 0, "angle_from_the_leaving_atom": 86}, {"atoms": "Si2–F6", "group": "F", "length_ang": 1.649, "bond_order": 0.57, "charge": -0.59, "hydrogen_bonds_accepted": 1, "angle_from_the_leaving_atom": 179}]}, {"point": "saddle 3", "what": "Between the two ends of its descents, Si2–O9 forms.", "unstable_mode_per_cm": "71i", "that_mode_mostly_changes": ["Si2–O9"], "free_energy_at_25_C_kJ_per_mol": {"ωB97M-V": -11.6, "PBE0-D3(BJ)": -2.3, "r²SCAN-D4": -13.5, "LC-ωPBE-D3(BJ)": -15.1, "CCSD(T)": -11.9, "ωB97M-V in C-PCM": -9.0}, "energy_without_thermal_terms_by_ωB97M-V_kJ_per_mol": -57.9, "centre": "Si2", "centre's_charge": 1.95, "centre's_neighbours": [{"atoms": "Si2–P5", "group": "PH₃, which leaves", "length_ang": 2.434, "bond_order": 0.57, "charge": 0.29}, {"atoms": "Si2–F1", "group": "F", "length_ang": 1.619, "bond_order": 0.6, "charge": -0.58, "hydrogen_bonds_accepted": 0, "angle_from_the_leaving_atom": 85}, {"atoms": "Si2–F3", "group": "F", "length_ang": 1.614, "bond_order": 0.61, "charge": -0.59, "hydrogen_bonds_accepted": 0, "angle_from_the_leaving_atom": 89}, {"atoms": "Si2–F4", "group": "F", "length_ang": 1.619, "bond_order": 0.6, "charge": -0.58, "hydrogen_bonds_accepted": 0, "angle_from_the_leaving_atom": 85}, {"atoms": "Si2–F6", "group": "F", "length_ang": 1.652, "bond_order": 0.57, "charge": -0.59, "hydrogen_bonds_accepted": 1, "angle_from_the_leaving_atom": 175}, {"atoms": "Si2–O9", "group": "OH₂", "length_ang": 3.259, "bond_order": 0.03, "charge": -0.83, "hydrogen_bonds_accepted": 0, "angle_from_the_leaving_atom": 82}]}, {"point": "intermediate 3", "what": "an adduct", "molecules": "SiH₅POF₄ + 2 H₂O", "free_energy_at_25_C_kJ_per_mol": {"ωB97M-V": -67.8, "PBE0-D3(BJ)": -55.2, "r²SCAN-D4": -68.7, "LC-ωPBE-D3(BJ)": -72.3, "CCSD(T)": -60.5, "ωB97M-V in C-PCM": -65.4}, "energy_without_thermal_terms_by_ωB97M-V_kJ_per_mol": -115.3, "centre": "Si2", "centre's_charge": 1.92, "centre's_neighbours": [{"atoms": "Si2–P5", "group": "PH₃, which leaves", "length_ang": 2.566, "bond_order": 0.43, "charge": 0.23}, {"atoms": "Si2–F1", "group": "F", "length_ang": 1.671, "bond_order": 0.54, "charge": -0.63, "hydrogen_bonds_accepted": 0, "angle_from_the_leaving_atom": 84}, {"atoms": "Si2–F3", "group": "F", "length_ang": 1.653, "bond_order": 0.56, "charge": -0.62, "hydrogen_bonds_accepted": 0, "angle_from_the_leaving_atom": 180}, {"atoms": "Si2–F4", "group": "F", "length_ang": 1.67, "bond_order": 0.53, "charge": -0.63, "hydrogen_bonds_accepted": 0, "angle_from_the_leaving_atom": 85}, {"atoms": "Si2–F6", "group": "F", "length_ang": 1.67, "bond_order": 0.53, "charge": -0.63, "hydrogen_bonds_accepted": 0, "angle_from_the_leaving_atom": 85}, {"atoms": "Si2–O7", "group": "OH₂", "length_ang": 1.822, "bond_order": 0.45, "charge": -0.72, "hydrogen_bonds_accepted": 0, "angle_from_the_leaving_atom": 87}], "imaginary_modes_counted_as_real_per_cm": ["29i"]}, {"point": "saddle 4", "what": "Between the two ends of its descents, Si2–P5 breaks and H16 moves from O9 to O7.", "unstable_mode_per_cm": "54i", "that_mode_mostly_changes": ["Si2–P5"], "free_energy_at_25_C_kJ_per_mol": {"ωB97M-V": -49.8, "PBE0-D3(BJ)": -36.1, "r²SCAN-D4": -53.4, "LC-ωPBE-D3(BJ)": -46.7, "CCSD(T)": -38.8, "ωB97M-V in C-PCM": -42.2}, "energy_without_thermal_terms_by_ωB97M-V_kJ_per_mol": -105.5, "centre": "Si2", "centre's_charge": 1.98, "centre's_neighbours": [{"atoms": "Si2–P5", "group": "PH₃, which leaves", "length_ang": 2.938, "bond_order": 0.22, "charge": 0.13}, {"atoms": "Si2–F1", "group": "F", "length_ang": 1.664, "bond_order": 0.54, "charge": -0.63, "hydrogen_bonds_accepted": 0, "angle_from_the_leaving_atom": 83}, {"atoms": "Si2–F3", "group": "F", "length_ang": 1.662, "bond_order": 0.56, "charge": -0.62, "hydrogen_bonds_accepted": 0, "angle_from_the_leaving_atom": 82}, {"atoms": "Si2–F4", "group": "F", "length_ang": 1.669, "bond_order": 0.54, "charge": -0.63, "hydrogen_bonds_accepted": 0, "angle_from_the_leaving_atom": 83}, {"atoms": "Si2–F6", "group": "F", "length_ang": 1.657, "bond_order": 0.55, "charge": -0.59, "hydrogen_bonds_accepted": 1, "angle_from_the_leaving_atom": 179}, {"atoms": "Si2–O9", "group": "OH", "length_ang": 1.737, "bond_order": 0.57, "charge": -0.83, "hydrogen_bonds_accepted": 1, "angle_from_the_leaving_atom": 81}], "other_changing_bonds": [{"atoms": "O7–H16", "length_ang": 1.082, "bond_order": 0.56}, {"atoms": "O9–H16", "length_ang": 1.386, "bond_order": 0.27}]}, {"point": "the products' complex", "molecules": "SiH₄O₂F₄ + H₃P + H₂O", "free_energy_at_25_C_kJ_per_mol": {"ωB97M-V": -88.1, "PBE0-D3(BJ)": -66.9, "r²SCAN-D4": -84.7, "LC-ωPBE-D3(BJ)": -82.9, "CCSD(T)": -83.5, "ωB97M-V in C-PCM": -81.9}, "energy_without_thermal_terms_by_ωB97M-V_kJ_per_mol": -143.1, "centre": "Si2", "centre's_charge": 2.02, "centre's_neighbours": [{"atoms": "Si2–P5", "group": "PH₃, which leaves", "length_ang": 4.368, "bond_order": 0, "charge": 0.07}, {"atoms": "Si2–F1", "group": "F", "length_ang": 1.662, "bond_order": 0.55, "charge": -0.63, "hydrogen_bonds_accepted": 0}, {"atoms": "Si2–F3", "group": "F", "length_ang": 1.664, "bond_order": 0.53, "charge": -0.64, "hydrogen_bonds_accepted": 0}, {"atoms": "Si2–F4", "group": "F", "length_ang": 1.669, "bond_order": 0.53, "charge": -0.64, "hydrogen_bonds_accepted": 0}, {"atoms": "Si2–F6", "group": "F", "length_ang": 1.663, "bond_order": 0.55, "charge": -0.63, "hydrogen_bonds_accepted": 0}, {"atoms": "Si2–O7", "group": "OH₂", "length_ang": 1.922, "bond_order": 0.37, "charge": -0.67, "hydrogen_bonds_accepted": 0}, {"atoms": "Si2–O9", "group": "OH₂", "length_ang": 1.876, "bond_order": 0.41, "charge": -0.7, "hydrogen_bonds_accepted": 0}], "imaginary_modes_counted_as_real_per_cm": ["36i", "12i"]}], "barrier": {"at_25_C_kJ_per_mol": {"ωB97M-V": 38.3, "PBE0-D3(BJ)": 38.0, "r²SCAN-D4": 33.3, "LC-ωPBE-D3(BJ)": 37.7, "CCSD(T)": 43.6, "ωB97M-V in C-PCM": 42.6}, "range_over_the_methods_kJ_per_mol": 10.3, "that_range_as_percent_of_ωB97M-V's_barrier": 27, "by_ωB97M-V_it_runs": "from the separate reactants to saddle 2", "its_parts_by_ωB97M-V_kJ_per_mol": {"energy_in_a_vacuum": 31.2, "the_continuum": -40.5, "zero_point_energy": -2.5, "thermal_enthalpy": 0.5, "minus_T_times_entropy": 49.5}, "the_same_rise_by_the_structures'_B3LYP-D4_kJ_per_mol": 32.1}, "rates": [{"celsius": 25, "barrier_by_ωB97M-V_kJ_per_mol": 38.3, "log10_of_the_rate_per_second_with_1_mol_per_L_of_etchant": {"ωB97M-V": 6.1, "PBE0-D3(BJ)": 6.1, "r²SCAN-D4": 7.0, "LC-ωPBE-D3(BJ)": 6.2, "CCSD(T)": 5.2, "ωB97M-V in C-PCM": 5.3}, "log10_of_the_dilute_rate_constant_from_the_separate_reactants_by_ωB97M-V_L_per_mol_s": 6.1}, {"celsius": 80, "barrier_by_ωB97M-V_kJ_per_mol": 48.1, "log10_of_the_rate_per_second_with_1_mol_per_L_of_etchant": {"ωB97M-V": 5.7, "PBE0-D3(BJ)": 5.8, "r²SCAN-D4": 6.7, "LC-ωPBE-D3(BJ)": 5.9, "CCSD(T)": 5.0, "ωB97M-V in C-PCM": 5.1}}], "net_reaction": {"about": "That bond's reaction with the neutral reagent, between separate molecules in the continuum with no explicit water, each at 1 mol/L but for water, which is pure. Against eight measured equilibria, ωB97M-V's net reactions are 28 kJ/mol (109%) too favourable for the four in which HF replaces a borate's OH, and 6 (47%) off on average for the rest. Against the NBS tables (Wagman et al., J. Phys. Chem. Ref. Data 11, Suppl. 2, 1982), ωB97M-V in SMD hydrates a lone HF 14 kJ/mol (43%) too weakly, and a water 4 kJ/mol (16%) too strongly, which by itself makes the side with HF too high.", "smiles": "F + F[Si](F)(F)P >> F[Si](F)(F)F + P", "free_energy_at_25_C_kJ_per_mol": {"ωB97M-V": -102.2, "PBE0-D3(BJ)": -89.7, "r²SCAN-D4": -105.2, "LC-ωPBE-D3(BJ)": -92.6, "CCSD(T)": -106.9, "ωB97M-V in C-PCM": -106.4}, "energy_without_thermal_terms_by_ωB97M-V_kJ_per_mol": -96.7}, "other_saddles_or_held_points": {"about": "These are the structures' own B3LYP-D4 energies, with no thermal terms, above the reactants' complex. None is on the paths above.", "list": [{"between": ["the products' complex", "an adduct"], "is_a_saddle": true, "energy_kJ_per_mol": -22.2, "changing_bonds_ang": ["Si–P 2.44", "Si–F 2.39", "F–H 1.05", "O–H 1.33"]}, {"between": ["intermediate 3", "an adduct"], "is_a_saddle": true, "energy_kJ_per_mol": 6.8, "changing_bonds_ang": ["P–H 1.79", "O–H 1.17"]}, {"between": ["intermediate 1", "an adduct"], "is_a_saddle": true, "energy_kJ_per_mol": 8.8, "changing_bonds_ang": ["Si–O 2.82", "O–H 1.39", "O–H 1.08"]}, {"between": ["the reactants' complex", "an adduct"], "is_a_saddle": false, "energy_kJ_per_mol": 9.3, "changing_bonds_ang": ["Si–O 3.37"]}, {"between": ["the reactants' complex", "an adduct"], "is_a_saddle": true, "energy_kJ_per_mol": 12.5, "changing_bonds_ang": ["Si–O 1.93", "O–H 1.20", "O–H 1.22"]}, {"between": ["an adduct", "an adduct"], "is_a_saddle": true, "energy_kJ_per_mol": 16.8, "changing_bonds_ang": ["P–H 1.69", "F–H 1.06", "O–H 1.26", "O–H 1.32"]}, {"between": ["an adduct", "an adduct"], "is_a_saddle": true, "energy_kJ_per_mol": 27.5, "changing_bonds_ang": ["Si–F 2.40", "F–H 1.05", "O–H 1.34"]}]}, "starts_in_the_search": 8523, "series": ["SiF₃ bound to a dopant, in which what changes is the group that leaves", "SiF₃–PH₂ with each etchant"], "structures_ang": {"the separate cluster": ["F 1.103 1.745 0.260", "Si -0.095 0.728 -0.042", "F -0.917 1.374 -1.253", "F -1.064 0.846 1.226", "P 0.653 -1.296 -0.544", "H -0.659 -1.842 -0.463", "H 0.978 -1.555 0.817"], "the reactants' complex": ["F 0.148 -3.389 1.196", "Si 0.422 -1.993 0.418", "F 1.903 -1.670 0.944", "F -0.617 -1.024 1.162", "P 0.197 -2.449 -1.748", "F -1.162 2.852 1.173", "O -1.373 1.522 -1.280", "O 1.033 1.901 1.566", "O 0.910 0.273 -0.585", "H -0.646 -3.570 -1.523", "H -0.859 -1.521 -1.929", "H -0.246 2.461 1.384", "H -1.476 2.022 -0.444", "H -2.120 0.904 -1.298", "H 1.122 1.258 0.813", "H 1.063 1.367 2.376", "H 1.603 0.349 -1.260", "H 0.096 0.705 -0.963"], "saddle 1": ["F 2.650 0.864 0.127", "Si 1.405 1.866 0.000", "F 0.323 1.466 1.114", "F 2.046 3.206 0.646", "P 0.763 2.415 -2.057", "F 0.517 -0.269 -0.902", "O -1.804 -0.497 -0.626", "O 0.985 -2.025 1.155", "O -1.737 -2.169 1.354", "H 0.584 3.785 -1.727", "H -0.589 2.051 -1.842", "H -0.640 -0.373 -0.808", "H -2.215 -0.913 -1.402", "H -1.890 -1.154 0.149", "H 0.960 -1.424 0.379", "H 1.417 -2.832 0.837", "H -0.746 -2.202 1.404", "H -2.028 -1.792 2.199"], "intermediate 1": ["F -2.118 0.285 2.686", "Si -0.951 0.689 1.614", "F -1.438 -0.665 0.622", "F 0.470 -0.098 1.899", "P -1.190 2.020 -0.196", "F -0.437 1.971 2.583", "O 0.171 -1.570 -1.246", "O 0.760 0.540 -2.557", "O 2.063 -1.925 0.417", "H -1.592 3.217 0.440", "H -2.482 1.585 -0.579", "H -0.541 -1.274 -0.616", "H 0.431 -0.737 -1.803", "H 0.976 -1.787 -0.633", "H 1.713 0.726 -2.525", "H 0.346 1.244 -2.015", "H 1.683 -1.392 1.141", "H 2.135 -2.827 0.769"], "saddle 2": ["F 2.347 -0.030 -0.141", "Si 1.718 1.323 0.513", "F 2.641 2.654 0.362", "F 2.383 0.960 2.011", "P -0.348 1.272 1.483", "F 0.931 1.676 -0.957", "O -1.585 -1.405 1.324", "O -0.393 -2.353 -0.800", "O -0.428 -0.212 -2.484", "H -1.145 2.253 0.869", "H -0.231 1.735 2.804", "H -0.844 -3.097 -1.226", "H -1.062 -0.191 1.410", "H -2.533 -1.297 1.134", "H -1.172 -1.812 0.491", "H 0.068 0.484 -2.009", "H -0.400 -1.619 -1.469", "H 0.055 -0.341 -3.314"], "intermediate 2": ["F -0.111 -1.239 -1.035", "Si -0.802 0.196 -1.305", "F -1.421 0.498 -2.764", "F -0.616 1.427 -0.272", "P 1.361 0.866 -2.219", "F -2.247 -0.260 -0.653", "O 0.627 -1.238 2.020", "O 1.707 1.300 1.762", "O -2.136 -1.069 2.097", "H 1.434 2.192 -2.676", "H 1.803 0.116 -3.321", "H -2.373 -0.859 1.176", "H 1.308 0.401 1.847", "H 0.816 -1.727 1.205", "H 2.430 0.775 -1.312", "H 1.145 1.745 1.110", "H -0.359 -1.204 2.063", "H -2.567 -1.920 2.276"], "saddle 3": ["F 0.597 0.059 -1.064", "Si 1.298 0.789 0.199", "F 2.839 1.182 -0.074", "F 0.706 1.447 1.555", "P 0.619 2.866 -0.873", "F 1.622 -0.647 0.949", "O -2.068 -2.198 -0.206", "O 0.340 -3.154 0.729", "O -1.926 0.469 0.561", "H -0.769 3.077 -0.921", "H 1.102 4.039 -0.269", "H 0.873 -2.340 0.792", "H -2.066 -2.253 -1.174", "H 1.013 3.003 -2.214", "H 0.826 -3.723 0.112", "H -1.981 -0.481 0.303", "H -1.206 -2.591 0.073", "H -1.819 0.455 1.523"], "intermediate 3": ["F 0.778 -1.104 -2.791", "Si -0.059 -0.183 -1.676", "F -1.072 0.523 -2.776", "F 1.087 1.031 -1.726", "P 1.509 -1.295 0.023", "F -1.094 -1.443 -1.314", "O -0.796 0.707 -0.267", "O 0.584 2.561 0.940", "O -2.125 -0.531 1.597", "H 1.545 -2.704 0.015", "H 2.883 -1.005 -0.089", "H 1.311 -1.054 1.398", "H -1.326 0.195 0.427", "H -3.024 -0.768 1.318", "H 1.507 2.287 1.066", "H 0.252 2.736 1.835", "H -0.253 1.425 0.197", "H -1.706 -1.377 1.823"], "saddle 4": ["F 0.795 -0.212 -1.121", "Si 1.027 0.456 0.386", "F 2.546 0.945 -0.076", "F 1.118 1.471 1.708", "P 0.265 2.929 -1.004", "F 1.469 -0.940 1.161", "O -1.902 -1.704 0.023", "O 0.000 -3.278 0.645", "O -0.694 0.367 0.597", "H -0.452 2.794 -2.218", "H -0.654 3.794 -0.361", "H 0.675 -2.599 0.847", "H -2.107 -1.726 -0.929", "H 1.162 3.932 -1.447", "H 0.371 -3.797 -0.087", "H -1.412 -0.765 0.245", "H -1.186 -2.427 0.210", "H -1.022 0.760 1.420"], "the products' complex": ["F 0.191 -3.212 0.619", "Si 0.744 -1.645 0.604", "F -0.750 -0.999 0.951", "F 2.236 -2.076 -0.008", "P -1.717 1.081 -1.762", "F 1.247 -1.670 2.189", "O 0.186 -1.518 -1.230", "O 0.158 2.029 1.722", "O 1.325 0.130 0.424", "H -3.092 0.965 -1.440", "H -1.463 2.216 -0.952", "H -1.898 1.789 -2.975", "H 0.899 -1.554 -1.892", "H 0.856 0.861 0.958", "H -0.212 1.728 2.568", "H -0.608 2.338 1.211", "H -0.386 -0.735 -1.460", "H 2.284 0.272 0.474"]}, "run_times": ["search by a learned potential (OrbMol-v2) plus a model of solvation, 2 runs (11 to 18 atoms): 238 to 1,220 s each on 16 vCPUs (AMD EPYC).", "convergence of saddles, with the descents to their ends, by B3LYP-D4 in C-PCM water, in PySCF, 14 runs (18 atoms): 136 to 1,026 s each on 8 vCPUs (AMD EPYC, Intel Xeon).", "relaxation of the lowest candidates by B3LYP-D4 in C-PCM water, in PySCF, 6 runs (18 atoms): 210 to 885 s each on 8 vCPUs (AMD EPYC, Intel Xeon).", "vibrations by B3LYP-D4 in C-PCM water, in PySCF, 10 runs (18 atoms): 228 to 313 s each on 16 vCPUs (AMD EPYC, Intel Xeon).", "def2-TZVPD single points in PySCF, in four functionals in SMD water, and in ωB97M-V also in C-PCM and a vacuum, 21 runs (2 to 18 atoms): 11 to 552 s each on 4 vCPUs (AMD EPYC, Intel Xeon).", "search by a learned potential (OrbMol-v2) plus a model of solvation, 4 runs (2 to 7 atoms): 11 to 22 s each on 4 vCPUs (AMD EPYC, Intel Xeon).", "relaxation of the lowest candidates by B3LYP-D4 in C-PCM water, in PySCF, 5 runs (2 to 11 atoms): 12 to 117 s each on 4 vCPUs (AMD EPYC, Intel Xeon).", "vibrations by B3LYP-D4 in C-PCM water, in PySCF, 5 runs (2 to 11 atoms): 7 to 113 s each on 4 vCPUs (AMD EPYC)."]}